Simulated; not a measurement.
{"formula": "C15H12O2", "space_group": "P2_1", "property": "electric field gradients and quadrupole couplings", "method": {"name": "r²SCAN+rVV10", "program": "dft", "known_error": "In our tests on 74 crystals, 83 quadrupole couplings of various elements lay typically 10% from the measured ones, and within 25% four times in five, though small ones can be far off."}, "notes": ["The gradients are for atoms at rest. Vzz is the tensor's principal value of largest size. A coupling is the size of eQVzz/h, for the isotope's tabulated quadrupole moment Q (Stone, IAEA, INDC(NDS)-0833, 2021). A site's number counts its element's sites in the structure's order.", "Our tests had no ²H. Where water or a CH₃, NH₃ or NH₄ group turns, a measured coupling is an average, and can be far smaller.", "The remaining notes are on the crystal's structure and ground state.", "In a crystal of molecules, the gap in r²SCAN+rVV10 was typically 35 to 45% narrower than by G₀W₀ in our tests."], "caution": "Some of these results are doubtful; see the notes after them.", "structure": {"cell": {"a": 5.493, "b": 7.577, "c": 12.745, "beta": 93.88}, "sites": [["C", "2a", 0.0094, 0, 0.4621], ["C", "2a", 0.0156, 0.9548, 0.268], ["C", "2a", 0.0514, 0.8032, 0.1947], ["C", "2a", 0.0741, 0.0268, 0.8884], ["C", "2a", 0.1119, 0.163, 0.8184], ["C", "2a", 0.1085, 0.9861, 0.5649], ["C", "2a", 0.1132, 0.1221, 0.2171], ["C", "2a", 0.1295, 0.929, 0.3788], ["C", "2a", 0.1318, 0.5288, 0.0535], ["C", "2a", 0.2511, 0.8039, 0.1332], ["C", "2a", 0.2951, 0.6687, 0.0636], ["C", "2a", 0.3319, 0.9025, 0.5862], ["C", "2a", 0.3514, 0.8424, 0.4009], ["C", "2a", 0.3655, 0.1, 0.1818], ["C", "2a", 0.4522, 0.8298, 0.5038], ["H", "2a", -0.0053, 0.1528, 0.1468], ["H", "2a", 0.0093, 0.0405, 0.6281], ["H", "2a", 0.1119, 0.2363, 0.2691], ["H", "2a", 0.1643, 0.566, 0.5537], ["H", "2a", 0.18, 0.4746, 0.7261], ["H", "2a", 0.1653, 0.4225, -0.0007], ["H", "2a", 0.2051, 0.92, 0.8969], ["H", "2a", 0.2726, 0.1619, 0.7734], ["H", "2a", 0.4089, 0.8896, 0.6665], ["H", "2a", 0.3762, 0.2608, 0.4806], ["H", "2a", 0.445, 0.7811, 0.3379], ["H", "2a", 0.4535, 0.6752, 0.0177], ["O", "2a", 0.4214, 0.9403, 0.1397], ["O", "2a", 0.4778, 0.7117, 0.8152]], "relaxed_in": "r²SCAN+rVV10", "starting_structure": "a measured one from the Crystallography Open Database"}, "values": {"sites": {"C1": {"Vzz_1e21_V_per_m2": 2.96, "asymmetry": 0.12}, "C2": {"Vzz_1e21_V_per_m2": -0.9, "asymmetry": 0.41}, "C3": {"Vzz_1e21_V_per_m2": 2.11, "asymmetry": 0.33}, "C4": {"Vzz_1e21_V_per_m2": 2.89, "asymmetry": 0.02}, "C5": {"Vzz_1e21_V_per_m2": 2.76, "asymmetry": 0.23}, "C6": {"Vzz_1e21_V_per_m2": 3.09, "asymmetry": 0.13}, "C7": {"Vzz_1e21_V_per_m2": 1.0, "asymmetry": 0.95}, "C8": {"Vzz_1e21_V_per_m2": 2.61, "asymmetry": 0.55}, "C9": {"Vzz_1e21_V_per_m2": 3.0, "asymmetry": 0.1}, "C10": {"Vzz_1e21_V_per_m2": -3.76, "asymmetry": 0.71}, "C11": {"Vzz_1e21_V_per_m2": 2.49, "asymmetry": 0.27}, "C12": {"Vzz_1e21_V_per_m2": 3.06, "asymmetry": 0.04}, "C13": {"Vzz_1e21_V_per_m2": 2.61, "asymmetry": 0.24}, "C14": {"Vzz_1e21_V_per_m2": -4.09, "asymmetry": 0.69}, "C15": {"Vzz_1e21_V_per_m2": 3.14, "asymmetry": 0.07}, "H1": {"Vzz_1e21_V_per_m2": 2.66, "asymmetry": 0.01, "isotope": "2H", "quadrupole_coupling_size_MHz": 0.184, "highest_NQR_line_MHz": 0.139}, "H2": {"Vzz_1e21_V_per_m2": 2.87, "asymmetry": 0.05, "isotope": "2H", "quadrupole_coupling_size_MHz": 0.198, "highest_NQR_line_MHz": 0.151}, "H3": {"Vzz_1e21_V_per_m2": 2.76, "asymmetry": 0.03, "isotope": "2H", "quadrupole_coupling_size_MHz": 0.191, "highest_NQR_line_MHz": 0.144}, "H4": {"Vzz_1e21_V_per_m2": 2.84, "asymmetry": 0.07, "isotope": "2H", "quadrupole_coupling_size_MHz": 0.196, "highest_NQR_line_MHz": 0.151}, "H5": {"Vzz_1e21_V_per_m2": 2.69, "asymmetry": 0.02, "isotope": "2H", "quadrupole_coupling_size_MHz": 0.186, "highest_NQR_line_MHz": 0.14}, "H6": {"Vzz_1e21_V_per_m2": 2.85, "asymmetry": 0.05, "isotope": "2H", "quadrupole_coupling_size_MHz": 0.197, "highest_NQR_line_MHz": 0.15}, "H7": {"Vzz_1e21_V_per_m2": 2.83, "asymmetry": 0.06, "isotope": "2H", "quadrupole_coupling_size_MHz": 0.195, "highest_NQR_line_MHz": 0.149}, "H8": {"Vzz_1e21_V_per_m2": 2.89, "asymmetry": 0.06, "isotope": "2H", "quadrupole_coupling_size_MHz": 0.2, "highest_NQR_line_MHz": 0.153}, "H9": {"Vzz_1e21_V_per_m2": 2.8, "asymmetry": 0.07, "isotope": "2H", "quadrupole_coupling_size_MHz": 0.193, "highest_NQR_line_MHz": 0.148}, "H10": {"Vzz_1e21_V_per_m2": 2.84, "asymmetry": 0.06, "isotope": "2H", "quadrupole_coupling_size_MHz": 0.196, "highest_NQR_line_MHz": 0.15}, "H11": {"Vzz_1e21_V_per_m2": 2.9, "asymmetry": 0.07, "isotope": "2H", "quadrupole_coupling_size_MHz": 0.2, "highest_NQR_line_MHz": 0.154}, "H12": {"Vzz_1e21_V_per_m2": 2.91, "asymmetry": 0.07, "isotope": "2H", "quadrupole_coupling_size_MHz": 0.201, "highest_NQR_line_MHz": 0.154}, "O1": {"Vzz_1e21_V_per_m2": 15.3, "asymmetry": 0.29, "Vzz_axis": "at 32° to its shortest bond (to C)", "isotope": "17O", "quadrupole_coupling_size_MHz": 9.47, "highest_NQR_line_MHz": 2.79}, "O2": {"Vzz_1e21_V_per_m2": -15.3, "asymmetry": 0.1, "Vzz_axis": "at 89° to its shortest bond (to C)", "isotope": "17O", "quadrupole_coupling_size_MHz": 9.5, "highest_NQR_line_MHz": 2.84}}}, "ground_state": {"method": "r²SCAN+rVV10", "program": "dft", "energy_above_hull_meV_per_atom": 177, "magnetic_order": "none"}, "notes_on_the_results": {"notes": ["By Löwdin's projections, O1's p orbital along the axis of Vzz holds 1.27 electrons, and the two across it 1.71 each on average; O2's p orbital along the axis of Vzz holds 1.81 electrons, and the two across it 1.46 each on average. These counts move charge from anions to cations, so they compare only between sites with like neighbours, and to about 0.03 electron. In our tests such counts followed large changes of a gradient, but not always those of about 10%.", "Where the asymmetry is near 1, Vzz's sign and axis say little.", "The remaining notes are on the crystal's structure and ground state.", "Its volume ends 8% smaller than in the measured structure from which it began. The calculation leaves out thermal and zero-point expansion."]}, "run_times": {"this_property": ["r²SCAN+rVV10 single point with electric field gradients (58 atoms, 72 k-points): 19 s on 16 vCPUs (AMD EPYC).", "r²SCAN+rVV10 single point (58 atoms, 72 k-points): 39 s on 16 vCPUs (AMD EPYC).", "Together these used 15 vCPU-minutes."]}}